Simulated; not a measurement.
{"formula": "La4CeP5", "space_group": "I4/m", "property": "relaxed structure and formation energy", "method": {"name": "r²SCAN+rVV10", "program": "dft", "known_error": "On compounds with a large volume per atom in our tests, it missed measured formation enthalpies by 0.06 eV per atom and volumes by 1.7% on average. Its competing phases and elements may have used any of our builds. Put on one zero, their energies agreed within 0.13 meV per atom in nine of ten, but about one magnetic run in fifty ended in another state."}, "notes": ["A learned potential took the relaxation's first steps, and DFT finished it. No distortion of lower symmetry was looked for, except any that an order of spins or orbitals brings, so the crystal may be unstable against one.", "The hull is built from a list of measured and predicted phases of these elements, in the same method. Most of those were relaxed by a learned potential and then loosely by DFT, which in a few left the potential's cell as it was.", "A label such as P1 counts that element's sites, in the structure's order.", "The formation energy is relative to double hcp La, fcc Ce and black P (measured enthalpies usually start from red P or else from white P, which lies higher).", "Our list of phases has no other structure of this formula, so none was compared.", "r²SCAN leaves the 4f electron of trivalent Ce at the Fermi level, which can make an insulator a metal. A partly filled 4f shell has several states in r²SCAN, and a calculation can end in one that is up to 0.1 eV per atom above the lowest.", "r²SCAN+rVV10 can give a metal moments that are too large, or that the real one lacks, and can choose the wrong order.", "The moment on Ce is the spin alone, without the orbital moment, which opposes the spin and is usually larger."], "caution": "Some of these results are doubtful; see the notes after them.", "values": {"formation_energy_eV_per_atom": -1.802, "energy_above_hull_meV_per_atom": 1, "cohesive_energy_eV_per_atom": 5.7, "band_gap_eV": 0.0, "states_at_fermi_level_per_eV_per_atom": 0.44, "unenhanced_sommerfeld_coefficient_mJ_per_K2_per_mol_of_atoms": 1.03, "density_g_per_cm3": 5.19, "volume_Å3_per_atom": 27.23, "magnetic_order": "antiferromagnetic", "kind_of_order_is_decided_in_this_method": false, "net_moment_μB_per_formula_unit": 0.0, "dimensions_of_bonding": 3, "is_polar": false, "nearest_neighbours_Å": {"Ce–P": 2.96, "La–P": 3.0}, "neighbours": {"La": "6 P at 3.00 to 3.05 Å [LaP₆ octahedron]", "Ce": "6 P (4 at 2.96 and 2 at 3.01 Å) [CeP₆ octahedron]", "P1": "4 La at 3.00 Å and 2 Ce at 3.01 Å", "P2": "1 Ce at 2.96 Å and 5 La (3 at 3.01, 1 at 3.02 and 1 at 3.05 Å)"}, "lowest_mixture_of_other_formulas": [{"formula": "La5CeP6", "space_group": "C2/m", "share_of_atoms": 0.8, "formation_energy_eV_per_atom": -1.806, "structure_is_from": "Alexandria"}, {"formula": "La2CeP3", "space_group": "P-3m1", "share_of_atoms": 0.2, "formation_energy_eV_per_atom": -1.792, "structure_is_from": "OQMD"}], "energy_above_that_mixture_meV_per_atom": 1}, "structure": {"cell": {"a": 9.512, "c": 6.019}, "sites": [["La", "8h", 0.2002, 0.4005, 0], ["Ce", "2a", 0, 0, 0], ["P", "2b", 0, 0, 0.5], ["P", "8h", 0.098, 0.7045, 0]], "relaxed_in": "r²SCAN+rVV10", "before_relaxation": {"source": "a calculated one from the Alexandria database", "space_group": "I4/m", "cell": {"a": 9.476, "c": 5.997}, "sites": [["La", "8h", 0.1999, 0.401, 0], ["Ce", "2a", 0, 0, 0], ["P", "2b", 0, 0, 0.5], ["P", "8h", 0.0967, 0.708, 0]]}}, "notes_on_the_results": {"notes": ["The states at the Fermi level are averaged over about 0.1 eV. Its bands overlap so little that this average may be what gives it most of them, so they and the Sommerfeld coefficient are only rough.", "Through its 6 P, La shares edges with 9 La and 3 Ce, and corners with 5 La (La–P–La 178 to 180°) and 1 Ce. Through its 6 P, Ce shares edges with 12 La, and corners with 4 La and 2 Ce (Ce–P–Ce 180°).", "The relaxed crystal is itself among the listed phases, one from Alexandria.", "The magnetic order is undecided, since the lowest states are too close to rank with confidence.", "Any gap is under 0.05 eV, as the valence and conduction bands touch or nearly do."]}, "run_times": {"relaxation_and_ground_state": ["The learned potential PET-MAD, first guess at the structure, which DFT may not use (10 atoms): 14 s on 4 vCPUs (AMD EPYC).", "r²SCAN+rVV10 single point, 2 runs (10 atoms): 13 s (160 k-points, light settings) and 24 s (32 k-points, spin-polarised) on 4 vCPUs (Intel Xeon).", "r²SCAN+rVV10 single point, 8 runs (spin-polarised): from 9 s (10 atoms, 160 k-points, light settings) to 67 s (20 atoms, 180 k-points) on 16 vCPUs (Intel Xeon), summing to 3.7 min.", "r²SCAN+rVV10 relaxation (10 atoms, 160 k-points, spin-polarised, 5 steps): 23 s on 16 vCPUs (Intel Xeon).", "r²SCAN+rVV10 single point with band energies (20 atoms, 180 k-points, bands at 269 k-points, spin-polarised): 2.6 min on 16 vCPUs (Intel Xeon).", "Together these used 1.8 vCPU-hours."]}}